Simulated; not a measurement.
{"formula": "CeHg2In3Br6", "space_group": "C2/m", "property": "magnetic ordering temperature, exchange couplings and magnons", "method": {"name": "r²SCAN linear response, with a classical Monte Carlo", "program": "The DFT code and UppASD 6.0.2", "known_error": "Our tests had too few crystals with such spins to give its error, but a weak ferromagnet's temperature can be over ten times too high."}, "notes": ["These values belong to the calculated collinear order, which may well not be the real one, and another order would have others.", "The spins are turned slightly, with all the electrons free to relax, and the energy is mapped on E = −Σ J e·e over pairs of unit vectors, so a positive J favours parallel spins.", "The response is on a k-mesh of 64 points, with 132 empty bands and a smearing of 0.05 eV.", "The response leaves out the U with which the crystal was relaxed.", "The remaining notes are on the crystal's structure and ground state.", "r²SCAN+U can choose the wrong magnetic order, or give one to a crystal that really has none."], "caution": "Some of these results are doubtful; see the notes after them.", "structure": {"cell": {"a": 16.075, "b": 8.127, "c": 6.768, "beta": 95.79}, "sites": [["Ce", "2a", 0, 0, 0], ["Hg", "4i", 0.3553, 0, 0.2243], ["In", "2d", 0, 0.5, 0.5], ["In", "4e", 0.25, 0.25, 0], ["Br", "4i", 0.1356, 0, 0.7433], ["Br", "8j", 0.0923, 0.2552, 0.2364]], "relaxed_in": "r²SCAN+U (U = 1 eV on Ce)", "starting_structure": "a calculated one from the Alexandria database"}, "values": {"curie_temperature_K": null}, "ground_state": {"method": "r²SCAN+U", "program": "dft", "energy_above_hull_meV_per_atom": 63, "magnetic_order": "ferromagnetic", "kind_of_order_is_decided_in_this_method": false}, "notes_on_the_results": {"notes": ["Because of the f moments of Ce, none of the figures below is given as a value.", "In this calculation it is an insulator, with a gap of 0.17 eV. That is judged on a k-mesh, between whose points so narrow a gap may close. Its spins are Ce 1.00 μB, with what they induce around them. Spin–orbit coupling is left out, and the functional describes the f moments of Ce badly, so what follows may be far from the truth.", "No coupling reaches 0.01 meV, so its spins are as good as free, and there are no values.", "In our tests this response put near neighbours' couplings up to about 4 meV too far in favour of the order that it started from. With couplings as weak as these, that can decide whether the order is stable, and raise its temperature and its magnons' energies and speeds.", "The remaining notes are on the crystal's structure and ground state.", "The magnetic order is undecided, since the states that were compared may fill their orbitals differently.", "The crystal comes out as a metal with its U, which suits insulators: a U favours moments, and an order of charges or orbitals that would open a gap can be missed."]}, "run_times": {"this_property": ["r²SCAN single point (12 atoms, 48 k-points, spin-polarised, light settings): 45 s on 4 vCPUs (AMD EPYC).", "r²SCAN single point with exchange couplings (12 atoms, 64 k-points, spin-polarised): 93 s on 32 vCPUs (AMD EPYC).", "Together these used 53 vCPU-minutes."]}}